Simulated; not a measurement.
{"formula": "Ba2Ca2BiAsO", "space_group": "I4mm", "property": "lattice thermal conductivity", "of": {"temperature_K": 300}, "method": {"name": "the phonons' Boltzmann equation with three-phonon, four-phonon and isotope scattering, and wave-like tunnelling between branches, on forces from r²SCAN+rVV10", "program": "The DFT code, phono3py 4.13 and FourPhonon 1.3, with our own scripts for the force constants", "known_error": "In our test of r²SCAN near 300 K on 44 crystals that are bonded in three dimensions, it lay typically 13% above single crystals' measured values and 50% above polycrystals', and one in ten was off by a factor of 2."}, "notes": ["Bi and As are ordered here on sites with like surroundings, over which a real sample may mix them at random. The conductivity is the ordered model's. Scattering by disorder is left out, so the disordered alloy's may be several times lower, above all where it mixes unlike masses.", "The conductivity is a mean over directions, for the perfect lattice as it is at 0 K, whether or not that survives to this temperature.", "The force constants were fitted to the forces in 148 randomly displaced supercells, with Born charges found by perturbation theory with r²SCAN.", "The strongest bonds set the cubic forces' share, which says little of a loosely held atom.", "The carriers' medians are weighted by the heat that each mode carries, and that of the free path needn't be the product of the other two. These medians follow whichever modes still carry the heat, so more scattering can raise them.", "The carriers' speed along a direction is only its part that way, and the figures that name no direction are of the mean.", "Branches are counted from the lowest at each wavevector.", "The phonons' mesh has 1,350 wavevectors, and a listed mode's share of the heat is that of all its equivalent wavevectors together. The modes nearest Γ also stand for the longer waves that the mesh misses, so their shares, and those of the lowest frequencies, depend on the mesh.", "Tunnelling between branches is in the conductivity, and is left out of the shares of the heat and of the medians.", "An element's sites are numbered in the order in which the structure lists them.", "Wavevectors q are in the reciprocal axes of the conventional cell.", "The vibrations are calculated without spin–orbit coupling, which can shift them with such heavy atoms.", "The remaining notes are on the crystal's structure and ground state.", "The ground state's two gaps alone don't show whether spin–orbit coupling has inverted the bands.", "Without spin–orbit coupling, the gap in r²SCAN+rVV10 of a compound of Pb, Bi or Po can be far wider than the real one, as it is in PbTe and Bi₂Te₃.", "With spin–orbit coupling a gap in r²SCAN+rVV10 is usually too narrow, unless the bands are inverted, so it needn't be nearer the real one than the gap without."], "structure": {"cell": {"a": 4.805, "c": 17.483}, "sites": [["Ba", "2a", 0, 0, 0], ["Ba", "2a", 0, 0, 0.3368], ["Ca", "4b", 0, 0.5, 0.1577], ["Bi", "2a", 0, 0, 0.7905], ["As", "2a", 0, 0, 0.5391], ["O", "2a", 0, 0, 0.1545]], "relaxed_in": "r²SCAN+rVV10", "starting_structure": "a calculated one from the Open Quantum Materials Database"}, "values": {"conductivity_W_per_m_K": 2.8, "conductivity_by_axis_W_per_m_K": {"a": 3.4, "b": 3.4, "c": 1.5}, "isotopically_pure_conductivity_W_per_m_K": 2.8, "conductivity_in_100_nm_grains_W_per_m_K": 1.8, "conductivity_by_axis_within_one_100_nm_grain_W_per_m_K": {"a": 2.4, "b": 2.4, "c": 0.72}, "frequency_below_which_heat_is_carried_in_100_nm_grains_cm-1": {"50%": 58, "90%": 207}, "percent_of_heat_by_the_lowest_three_branches_in_100_nm_grains": 52, "lattice_thermal_diffusivity_mm2_per_s": 2.0, "isochoric_heat_capacity_MJ_per_m3_K": 1.36, "heat_carriers": {"median_free_path_nm": 37, "median_speed_km_per_s": 2.1, "median_lifetime_ps": 18, "percent_of_heat_capacity_that_carries_half_the_heat": 0.86}, "heat_carriers_along_the_best_direction": {"median_speed_km_per_s": 1.9, "median_lifetime_ps": 13, "percent_of_heat_capacity_that_carries_half_the_heat": 0.79}, "heat_carriers_along_the_worst_direction": {"median_speed_km_per_s": 1.6, "median_lifetime_ps": 38, "percent_of_heat_capacity_that_carries_half_the_heat": 0.1}, "frequency_below_which_heat_is_carried_cm-1": {"50%": 35, "90%": 178}, "percent_of_heat_by_frequency_cm-1": {"0 to 25": 30, "25 to 50": 34, "50 to 75": 12, "75 to 100": 5, "100 to 125": 2, "125 to 150": 3, "150 to 175": 3, "175 to 200": 2, "200 to 225": 3, "225 to 250": 1, "over 250": 4}, "percent_of_heat_by_branch": {"1": 27, "2": 21, "3": 20, "4": 3, "5": 5, "6": 1, "7 to 21": 22}, "modes_that_carry_the_most_heat": [{"branch": 1, "at": "q = (1/15, 0, 0)", "equivalent_wavevectors": 4, "frequency_cm-1": 10, "speed_km_per_s": 2.1, "lifetime_ps": 400, "percent_of_heat": 6.4}, {"branch": 3, "at": "q = (1/15, 0, 0)", "equivalent_wavevectors": 4, "frequency_cm-1": 19, "speed_km_per_s": 3.9, "lifetime_ps": 79, "percent_of_heat": 4.3}, {"branch": 3, "at": "q = (1/15, 0, 1/3)", "equivalent_wavevectors": 8, "frequency_cm-1": 28, "speed_km_per_s": 3.4, "lifetime_ps": 38, "percent_of_heat": 3.5}, {"branch": 2, "at": "q = (1/15, 0, 1/3)", "equivalent_wavevectors": 8, "frequency_cm-1": 19, "speed_km_per_s": 2.6, "lifetime_ps": 40, "percent_of_heat": 2.1}, {"branch": 1, "at": "q = (1/15, 1/15, 0)", "equivalent_wavevectors": 4, "frequency_cm-1": 14, "speed_km_per_s": 2.1, "lifetime_ps": 140, "percent_of_heat": 2.1}, {"branch": 1, "at": "q = (0, 0, 1/3)", "equivalent_wavevectors": 2, "frequency_cm-1": 12, "speed_km_per_s": 1.9, "lifetime_ps": 220, "percent_of_heat": 2.1}, {"branch": 2, "at": "q = (0, 0, 1/3)", "equivalent_wavevectors": 2, "frequency_cm-1": 12, "speed_km_per_s": 1.9, "lifetime_ps": 220, "percent_of_heat": 2.1}, {"branch": 3, "at": "q = (1/15, 1/15, 1/3)", "equivalent_wavevectors": 8, "frequency_cm-1": 35, "speed_km_per_s": 3.6, "lifetime_ps": 23, "percent_of_heat": 2.0}], "heat_capacity_weighted_anharmonic_linewidth_percent_of_frequency": 2.6, "cubic_forces_at_classical_thermal_displacements_percent_of_harmonic": 16, "four_phonon_percent_of_heat_carrying_phonons_scattering": 9, "tunnelling_percent_of_conductivity": 4}, "ground_state": {"method": "r²SCAN+rVV10", "program": "dft", "energy_above_hull_meV_per_atom": 13, "magnetic_order": "none"}, "notes_on_the_results": {"notes": ["The conductivity would be 12% higher without four-phonon scattering, and 1% lower in the relaxation-time approximation.", "Our own correction for the longest sound waves, which phono3py's mesh samples poorly, gives 12% of the conductivity.", "The grains' walls are taken to scatter every phonon. The conductivity in grains includes 0.11 W/(m K) of tunnelling, which was calculated again with the walls' scattering added to the modes' widths. The values by axis within one grain include tunnelling.", "Tunnelling isn't calculated again for the mean values without four-phonon scattering and with one isotope of each element, but is held at 0.11 W/(m K).", "By the fitted force constants, the lowest optical mode at Γ is 58 cm⁻¹, moving the atoms mostly perpendicular to c, with 59% of its kinetic energy on Ba (50% on Ba1) and 31% on Bi; and the lowest mode of the waves that double the cell, at the zone-boundary point q = (0, 0, 1), is 28 cm⁻¹, moving the atoms mostly perpendicular to c, with 42% of its kinetic energy on Bi, 32% on Ba (18% on Ba2 and 14% on Ba1), 13% on Ca and 10% on As. Under 40 cm⁻¹ the fit can be off by tens of cm⁻¹, and can hide a weak instability. A mode can be low because its atoms are heavy, so these shares needn't show which atom is held most loosely.", "A separate calculation of its harmonic spectrum, by frozen waves, found no imaginary mode at its own wavevectors."]}, "run_times": {"this_property": ["Drawing of randomly displaced supercells: 1 s on 4 vCPUs (Intel Xeon).", "r²SCAN+rVV10 single point, 84 runs: from 7 s (21 atoms, 16 k-points) to 30 s (35 atoms, 3×3×3 k-mesh) on 16 vCPUs, summing to 16 min.", "r²SCAN+rVV10 single point, 68 runs: from 16 s (21 atoms, 12 k-points) to 28 s (28 atoms, 8 k-points) on 4 vCPUs (AMD EPYC), summing to 24 min.", "r²SCAN DFPT permittivity and Born charges with their ground state (7 atoms, 243 k-points, further k-points of its own for the field's response): 57 s on 16 vCPUs (AMD EPYC).", "phono3py and FourPhonon, phonon Boltzmann transport with three-phonon scattering and randomly sampled four-phonon processes, after a fit of force constants to given forces (7 atoms, 1,350 three-phonon q-points): 2.9 min on 16 vCPUs (AMD EPYC).", "Together these used 6.9 vCPU-hours."]}}